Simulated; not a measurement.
{"formula": "In3GaP4", "space_group": "P-43m", "property": "quasiparticle band gap", "method": {"name": "G₀W₀ from r²SCAN, without phonons or spin–orbit coupling, but for the values that name the coupling", "program": "dft", "known_error": "In our tests on 16 semiconductors with heavy atoms, none an oxide, G₀W₀ from r²SCAN missed the measured band gap by 0.2 eV on average without spin–orbit coupling, and by 0.13 with it."}, "notes": ["For the gap with spin–orbit coupling, each band edge is moved as the coupling moves it in r²SCAN.", "The DFT code gives the quasiparticle levels, and our own scripts extrapolate them in plane waves and k-points and interpolate them onto a denser mesh of k-points."], "structure": {"cell": {"a": 5.792}, "sites": [["In", "3c", 0, 0.5, 0.5], ["Ga", "1a", 0, 0, 0], ["P", "4e", 0.2388, 0.2388, 0.2388]], "relaxed_in": "r²SCAN", "starting_structure": "a calculated one from the Alexandria database"}, "values": {"band_gap_eV": 1.61, "gap_type": "direct", "valence_top_at": "Γ", "conduction_bottom_at": "Γ", "least_direct_gap_eV": 1.61, "numerical_error_eV": 0.06, "quasiparticle_weight_at_valence_top": 0.76, "quasiparticle_weight_at_conduction_bottom": 0.78, "gap_between_the_same_states_in_r²SCAN_eV": 1.22, "gap_between_the_same_states_with_bare_exchange_eV": 6.5, "band_gap_with_spin_orbit_eV": 1.58, "least_direct_gap_with_spin_orbit_eV": 1.58}, "measured": ["Measured on In0.75Ga0.25P (P63mc): band gap 1.6 eV (nanostructure, 10 K, photoluminescence assigned to band-to-band emission)."], "ground_state": {"method": "r²SCAN", "program": "dft", "energy_above_hull_meV_per_atom": 19, "band_gap_eV": 1.22, "magnetic_order": "none"}, "notes_on_the_results": {"notes": ["On 54 k-points, with the screening and the empty bands cut off at 100 eV, G₀W₀'s gap is an unconverged 1.61 eV. Extrapolating the mesh, from 32 and 54 points, changes that by +0.04 eV. Extrapolating the basis, by runs with harder PAW files and cutoffs of up to 260 eV on a coarser mesh, and by a remainder that is fitted to higher cutoffs in small cells, changes it by −0.04 eV. The numerical error is about ±0.06 eV, mostly from the basis."]}, "run_times": {"this_property": ["G₀W₀@r²SCAN quasiparticle energies with their ground state, 6 runs (8 atoms): from 5 s (2 k-points, 477 bands, 100 eV screening cutoff) to 33 s (2 k-points, 1,902 bands, 260 eV screening cutoff) on 4 vCPUs (AMD EPYC), summing to 1.9 min.", "r²SCAN single point with band energies (8 atoms, 54 k-points, bands at 6 k-points): 12 s on 4 vCPUs (AMD EPYC 7R32).", "r²SCAN+SOC single point with band energies (8 atoms, 54 k-points, with a search for the band edges over many further k-points): 28 s on 4 vCPUs (Intel Xeon Platinum 8488C).", "Together these used 10 vCPU-minutes."]}}